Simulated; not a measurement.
{"formula": "Rb3Ca2PaS6", "space_group": "C2/m", "property": "band gap", "method": {"name": "HSE06, without phonons or spin–orbit coupling, but for the values that name the coupling", "program": "dft", "known_error": "In our three tests on gaps that end in an empty f level, HSE06 without spin–orbit coupling lay 0 to 1.1 eV above the measured optical gap."}, "notes": ["The change that spin–orbit coupling makes to the gap is from HSE06 made self-consistent with it.", "Coordinates of k are in the reciprocal axes of the conventional cell.", "The remaining notes are on the crystal's structure and ground state.", "Few compounds of Pa have been made, so a missing competing phase is likelier than usual."], "values": {"band_gap_eV": 3.53, "gap_type": "direct", "valence_top_at": "zone-boundary point k = (0, 1, 0.5)", "conduction_bottom_at": "zone-boundary point k = (0, 1, 0.5)", "least_direct_gap_eV": 3.53, "band_gap_with_spin_orbit_eV": 3.43, "least_direct_gap_with_spin_orbit_eV": 3.43}, "structure": {"cell": {"a": 7.111, "b": 12.304, "c": 7.938, "beta": 107.28}, "sites": [["Rb", "2a", 0, 0, 0], ["Rb", "4g", 0, 0.3265, 0], ["Ca", "4h", 0, 0.166, 0.5], ["Pa", "2d", 0, 0.5, 0.5], ["S", "4i", 0.2533, 0, 0.6967], ["S", "8j", 0.2213, 0.3433, 0.694]], "relaxed_in": "r²SCAN+rVV10", "starting_structure": "a calculated one from the Alexandria database"}, "ground_state": {"method": "r²SCAN+rVV10", "program": "dft", "energy_above_hull_meV_per_atom": 0, "band_gap_eV": 2.45, "band_gap_with_spin_orbit_eV": 2.33, "magnetic_order": "none"}, "run_times": {"this_property": ["HSE06 single point with band energies, 2 runs (12 atoms): 43 s (18 k-points, bands at 2 k-points) and 2.0 min (30 k-points, bands at 5 k-points) on 16 vCPUs (AMD EPYC).", "HSE06+SOC single point with band energies (12 atoms, 18 k-points, bands at 2 k-points): 15 min on 16 vCPUs (Intel Xeon).", "Together these used 4.8 vCPU-hours."]}}